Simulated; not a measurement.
{"title": "Co-reactant's ligand exchange, on α-cristobalite SiO₂(101) with 4.9 single silanols per nm²: first Ru(EtCp)(dmpd) binds at O–H and loses dmpd as Hdmpd; and in this step H₂ replaces the grafted group's EtCp with H, releasing EtCpH", "sort": "co-reactant's ligand exchange", "process": "Steps of this sort occur in a co-reactant's half-cycle of atomic layer deposition. These molecules and this surface are one of many combinations that were calculated for comparison, and need not be a working process.", "equation": "O–Ru(EtCp)* + H₂ → O–RuH* + EtCpH", "notation": "A star marks what is bound to the surface. The atoms before a grafted atom count the surface's hydrogens that its ligands have taken, and it may be bonded to more. EtCp is ethylcyclopentadienyl and dmpd is 2,4-dimethylpentadienyl.", "surface": "α-cristobalite SiO₂(101) with 4.9 single silanols per nm², carrying the product of O–H* + Ru(EtCp)(dmpd) → O–Ru(EtCp)* + Hdmpd. As first prepared, its Ru atom was bonded to one O and one OH of the face's own", "molecules": ["Ru(EtCp)(dmpd), (2,4-dimethylpentadienyl)(ethylcyclopentadienyl)ruthenium (DER)", "H₂, hydrogen", "EtCpH, 1-ethylcyclopentadiene"], "series": [{"series": "on α-cristobalite SiO₂(101) with 4.9 single silanols per nm²: first Ru(EtCp)(dmpd) binds at O–H and loses dmpd as Hdmpd; and in this step HY replaces the grafted group's EtCp with Y, releasing EtCpH", "what_changes": "the molecule HY", "here": "H₂"}], "method": {"slab": "The slab was cut from the bulk crystal, with two sheets of tetrahedra. Its lowest layers are held at the bulk's places, and their cut bonds are capped with H. Its top was annealed with the learned potential PET-MAD-S 1.6, and r²SCAN+rVV10 then chose among several forms. The cell has r²SCAN+rVV10's own lattice constants. For this record DFT relaxed all but the 40 held atoms of the slab's 128 (RuSi₃₂C₇H₂₄O₆₄), in a periodic cell of 12.86 by 12.86 Å at 99° (1.63 nm²) that is 25 Å high.", "dft": "Plane-wave PAW DFT in our DFT code, with a cutoff of 540 eV (around which the plane waves fade out), the Γ point alone, Gaussian smearing of 0.01 eV and a dipole correction. Each gas is one molecule in a box, at the same cutoff. Structures were converged on r²SCAN+rVV10's own forces, to 0.03 eV/Å unless a doubt says otherwise, by our optimiser, in which a learned potential only chooses the next point. Each energy is then a single point with a search for lower electronic states, magnetic ones included. The values in HSE06-D3(BJ), rev-vdW-DF2, RPBE and ωB97M-V are such single points on r²SCAN+rVV10's structures, and not those methods' own minima or saddles. RPBE has no dispersion term, so can put a state that dispersion binds, as it does a large adsorbed molecule, far too high.", "search": "Paths were searched with the potential PET-MAD (PET-MAD-S 1.6, learned from r²SCAN without spin), with D3(BJ) added. From 2 choices of reacting atoms it relaxed 203 poses with the bonds half made, tried to climb from 15 of them to saddles, and drove the bonds from 20 other starts, and found 20 paths, repeats included. A second learned potential made 79 further searches for saddles and relaxed 200 poses of the adsorbed gas. 2 of the lowest paths were then tried in DFT. The record gives one that runs downhill from the gas if there is one, and otherwise the lowest, preferring those without side reactions. Each saddle has a negative curvature in DFT, and was followed down on both sides. A lower path, or another reaction altogether, may exist. Any barrier between the gas and the path's start wasn't searched for in DFT.", "zero_point_terms": "They are harmonic, from the vibrations of 19 atoms at and around the reacting bonds, with all the others held. Each is for r²SCAN+rVV10's own states, and needn't suit a method whose value is between others.", "warnings": "The optimiser's points go through the program's interface for dynamics, which can warn of a trajectory's energy whenever the search jumps to an unrelated structure. A real change of electronic state at a given structure shows against its single point, and is then listed as a doubt."}, "known_errors": ["This sort of step missed our check against measurements. Against 4 measured apparent activation energies, of silanes with silica's OH and of water with Al–CH₃, with zero-point terms added, r²SCAN+rVV10 was off by 0.27 eV on average (31% of their mean size), and too low in 2. On the same structures the error was 0.26 eV (30%) in HSE06-D3(BJ), 0.28 eV (33%) in rev-vdW-DF2, 0.48 eV (56%) in RPBE. Of 5 differences over 0.3 eV between those cases, r²SCAN+rVV10 had the right sign in 3, and was off by 0.45 eV (55%) on average. One reference was measured in supercritical CO₂, and one is our slope through two measured rates. No barrier of a metal precursor, or on a nitride, was checked. As a rough test of energies, one molecule's ligand exchanges in r²SCAN+rVV10 released this share of a whole cycle's measured heat, which includes the film's condensation: 72% for Al₂O₃.", "In 97 random steps of this kind, searched with one potential, a second search with twice the tries found a path more than 0.1 eV lower, or one with no barrier, in 16, where barriers averaged 0.9 eV. Three slower ones hadn't ended, and neither search can find a mechanism that wasn't among its routes.", "On our structures, mostly of non-metals, VASP's single points repeated 133 of r²SCAN+rVV10's barriers to 0.008 eV on average (1% of their mean size), and 159 reaction energies to 0.012 eV (1%). A finer k-mesh moved such values by under 0.01 eV on average (under 1%), and by 0.17 eV at most.", "Energies are electronic ones, extrapolated to no smearing, with no zero-point, thermal or entropy terms and no spin–orbit coupling. They hold for this slab and coverage, and the slab's size wasn't varied for this case."], "doubts": ["Some of these results are doubtful; see the notes after them."], "reacting_bonds": {"site_and_mechanism": "at the grafted Ru, with the molecule's hydrogen going straight to the EtCp", "bonds_to_form": ["H130–C117", "Ru112–H129"], "bonds_to_break": ["H129–H130"], "bonds_free_to_break_or_stay": ["Ru112–C113", "Ru112–C114", "Ru112–C117", "Ru112–C118", "Ru112–C119"]}, "outcome": "One saddle was found on the path. After that the atoms had to be dragged into the product's bonding, and fell out of it when they were let go, so the path's end is no minimum. The path's end lies 3.39 eV above the saddle, so the whole step needs more than its barrier. The path's largest rise is from the adsorbed complex to the products apart.", "values": [{"quantity": "barrier, for a part of the step", "definition": "The energy of the saddle less that of the adsorbed complex. The path itself starts 0.41 eV above the latter, and no barrier between those two was calculated.", "eV": {"r²SCAN+rVV10": 0.31, "HSE06-D3(BJ)": 0.41, "rev-vdW-DF2": 0.29, "RPBE": 0.07, "ωB97M-V": 0.46}, "agreement": "The slab's 4 methods with dispersion span 0.17 eV, or 55% of r²SCAN+rVV10's value.", "zero_point_term_to_add_eV": {"r²SCAN+rVV10": -0.03}}, {"quantity": "saddle's energy from the gas, for a part of the step", "definition": "The energy of the saddle less that of the reactants apart. It's negative where the saddle lies below the gas's level.", "eV": {"r²SCAN+rVV10": -0.14, "HSE06-D3(BJ)": 0.02, "rev-vdW-DF2": -0.09, "RPBE": 0.02, "ωB97M-V": 0.04}, "agreement": "The slab's 4 methods with dispersion disagree on the sign, and span 0.18 eV, or 129% of r²SCAN+rVV10's value.", "zero_point_term_to_add_eV": {"r²SCAN+rVV10": 0.13}}, {"quantity": "largest rise", "definition": "Each method's own largest rise from one state to a later one, between the reactants and the products, among the states that it calculated. In r²SCAN+rVV10 it's from the adsorbed complex to the products apart.", "eV": {"r²SCAN+rVV10": 3.53, "HSE06-D3(BJ)": 3.28, "rev-vdW-DF2": 3.69, "RPBE": 2.44, "ωB97M-V": 3.44}, "agreement": "The slab's 4 methods with dispersion span 0.41 eV, or 12% of r²SCAN+rVV10's value.", "zero_point_term_to_add_eV": {"r²SCAN+rVV10": -0.03}}, {"quantity": "adsorption energy", "definition": "The energy of the adsorbed complex less that of the reactants apart. It's negative where the gas binds, before it reacts. Only places near the reacting sites were searched.", "eV": {"r²SCAN+rVV10": -0.45, "HSE06-D3(BJ)": -0.39, "rev-vdW-DF2": -0.38, "RPBE": -0.05, "ωB97M-V": -0.42}, "agreement": "The slab's 4 methods with dispersion agree on the sign, and span 0.07 eV, or 16% of r²SCAN+rVV10's value. RPBE, without dispersion, has the same sign as r²SCAN+rVV10.", "zero_point_term_to_add_eV": {"r²SCAN+rVV10": 0.16}}, {"quantity": "reaction energy", "definition": "The energy of the products apart less that of the reactants apart. It's negative where the step releases energy. The surface after was relaxed from this path's end, and may not be in its lowest form.", "eV": {"r²SCAN+rVV10": 3.08, "HSE06-D3(BJ)": 2.88, "rev-vdW-DF2": 3.31, "RPBE": 2.38, "ωB97M-V": 3.02}, "agreement": "The slab's 4 methods with dispersion agree on the sign, and span 0.43 eV, or 14% of r²SCAN+rVV10's value. RPBE, without dispersion, has the same sign as r²SCAN+rVV10.", "zero_point_term_to_add_eV": {"r²SCAN+rVV10": 0.13}}, {"quantity": "reaction energy to the lowest product found", "definition": "The same equation's energy, to the lowest product of a separate search over sites and conformers, which a learned potential proposed and DFT relaxed. No path to that product was calculated. This case's series take this value. Its route or site, before it relaxed: at the grafted Ru, with the molecule's hydrogen going straight to the EtCp. In it Ru112 is bonded to H129, O98, O97 and O69; H129 is bonded to Ru112.", "eV": {"r²SCAN+rVV10": 2.89, "HSE06-D3(BJ)": 2.76, "rev-vdW-DF2": 3.19, "RPBE": 2.39, "ωB97M-V": 2.8}, "agreement": "The slab's 4 methods with dispersion agree on the sign, and span 0.43 eV, or 15% of r²SCAN+rVV10's value. RPBE, without dispersion, has the same sign as r²SCAN+rVV10."}], "notes": ["The search met a form of the surface 0.04 eV below the one that it began from, and energies count from the lower. A state that doesn't share that form may be too high by about as much.", "Where two minima follow each other on the path, the saddle between them wasn't located. They can differ in conformation or in bonding.", "No rate is given, since the barrier or the vibrations that were calculated don't support one."], "states": {"about": "All of these are r²SCAN+rVV10's, unless a key names another method. An atom's number is its place in the cell, and a bonded neighbour is any atom within about 1.3 times the sum of the covalent radii, which at a saddle can be a mere contact. Energies count from the surface before the step, with any arriving gas far away. An imaginary wavenumber is from DFT's curvature along a direction that the optimiser's model gave, so its size is a lower limit. Stiff vibrations are the harmonic ones above 1300 cm⁻¹, of the atoms around the reacting bonds alone. Atoms' moments are Hirshfeld's. A slab's gap and edges are those of the whole thin slab at its k-points, surface states and underside included, so they aren't the material's own. Where a molecule has no bound empty level, its LUMO is a state of its box. The dipole is the whole cell's, and is positive where its positive end is on top.", "in_order": [{"state": "the surface before the step", "is": "a minimum", "lengths_Å": {"Ru112–C113": 2.07, "Ru112–C114": 2.09, "Ru112–C117": 2.08, "Ru112–C118": 2.12, "Ru112–C119": 2.12}, "bonded_neighbours_Å": {"Ru112": "O98 2.06, O104 2.31, C113 2.07, C117 2.08, C114 2.09, C118 2.12, C119 2.12", "C113": "H120 1.08, C119 1.44, C114 1.44, Ru112 2.07", "C114": "C117 1.44, C113 1.44, C115 1.49, Ru112 2.09", "C117": "H126 1.08, C114 1.44, C118 1.44, Ru112 2.08", "C118": "H127 1.08, C119 1.42, C117 1.44, Ru112 2.12", "C119": "H128 1.08, C118 1.42, C113 1.44, Ru112 2.12"}, "bader_charges_e": {"Ru112": 0.85, "C113": -0.09, "C114": -0.07, "C117": -0.1, "C118": -0.1, "C119": -0.1}, "gap_eV": {"r²SCAN+rVV10": 2.29, "HSE06-D3(BJ)": 3.66}, "band_edges_from_the_vacuum_eV": {"r²SCAN+rVV10": {"highest_filled": -4.62, "lowest_empty": -2.33}, "HSE06-D3(BJ)": {"highest_filled": -5.43, "lowest_empty": -1.77}}, "dipole_e_Å": 0.3}, {"state": "the arriving gas", "is": "a molecule of H₂", "lengths_Å": {"H129–H130": 0.74}, "stiff_vibrations_per_cm": [4432], "bonded_neighbours_Å": {"H129": "H130 0.74", "H130": "H129 0.74"}, "bader_charges_e": {"H129": 0.0, "H130": 0.0}, "homo_lumo_gap_eV": {"r²SCAN+rVV10": 10.91, "HSE06-D3(BJ)": 11.49}}, {"state": "the adsorbed complex", "is": "a minimum off the path, the lowest that was found with the gas whole, which may lie at another site", "energy_eV": -0.45, "lengths_Å": {"H129–H130": 0.84, "H130–Ru112": 1.75, "H129–Ru112": 1.82}, "bonded_neighbours_Å": {"Ru112": "H130 1.75, H129 1.82, C117 2.11, C119 2.13, C114 2.13, C113 2.13, C118 2.14, O98 2.13, O104 2.38", "H129": "H130 0.84, Ru112 1.82", "H130": "H129 0.84, Ru112 1.75"}, "bader_charges_e": {"Ru112": 0.86, "H129": -0.03, "H130": 0.01, "sum over the atoms from the gas": -0.02}, "gap_eV": {"r²SCAN+rVV10": 2.73, "HSE06-D3(BJ)": 4.06}, "dipole_e_Å": 0.43, "other_bonds_since_the_reactants": "Ru112–H130 formed"}, {"state": "the path's start", "is": "a minimum", "energy_eV": -0.04, "lengths_Å": {"H130–C117": 2.97, "Ru112–H129": 3.32, "H129–H130": 0.75, "Ru112–C113": 2.08, "Ru112–C114": 2.08, "Ru112–C117": 2.1, "Ru112–C118": 2.14, "Ru112–C119": 2.08}}, {"state": "intermediate 1", "is": "a minimum", "energy_eV": -0.38, "lengths_Å": {"H130–C117": 2.56, "Ru112–H129": 1.81, "H129–H130": 0.84, "Ru112–C113": 2.14, "Ru112–C114": 2.1, "Ru112–C117": 2.11, "Ru112–C118": 2.14, "Ru112–C119": 2.15}, "other_bonds_since_the_reactants": "Ru112–H130 formed"}, {"state": "the saddle", "is": "a saddle", "energy_eV": -0.14, "lengths_Å": {"H130–C117": 2.5, "Ru112–H129": 1.61, "H129–H130": 1.31, "Ru112–C113": 2.11, "Ru112–C114": 2.1, "Ru112–C117": 2.16, "Ru112–C118": 2.31, "Ru112–C119": 2.27}, "angles_deg": {"H129–H130–C117": 120, "Ru112–C117–H130": 39, "H130–H129–Ru112": 64, "C113–Ru112–H129": 109, "C114–Ru112–H129": 99, "C117–Ru112–H129": 125, "C118–Ru112–H129": 161, "C119–Ru112–H129": 146}, "imaginary_wavenumber_per_cm": 269, "bonded_neighbours_Å": {"Ru112": "H130 1.58, H129 1.61, O98 2.09, O104 2.34, C114 2.10, C113 2.11, C117 2.16, C119 2.27, C118 2.31", "C113": "H120 1.08, C114 1.44, C119 1.45, Ru112 2.11", "C114": "C113 1.44, C117 1.45, C115 1.50, Ru112 2.10", "C117": "H126 1.08, C118 1.43, C114 1.45, Ru112 2.16", "C118": "H127 1.08, C119 1.40, C117 1.43, Ru112 2.31", "C119": "H128 1.08, C118 1.40, C113 1.45, Ru112 2.27", "H129": "Ru112 1.61", "H130": "Ru112 1.58"}, "bader_charges_e": {"Ru112": 0.9, "C113": -0.11, "C114": -0.07, "C117": -0.12, "C118": -0.08, "C119": -0.09, "H129": -0.11, "H130": -0.04}, "gap_eV": {"r²SCAN+rVV10": 2.75, "HSE06-D3(BJ)": 4.06}, "dipole_e_Å": 0.51, "other_bonds_since_the_reactants": "Ru112–H130 formed"}, {"state": "intermediate 2", "is": "a minimum", "energy_eV": -0.14, "lengths_Å": {"H130–C117": 2.41, "Ru112–H129": 1.6, "H129–H130": 1.48, "Ru112–C113": 2.12, "Ru112–C114": 2.1, "Ru112–C117": 2.16, "Ru112–C118": 2.33, "Ru112–C119": 2.29}, "other_bonds_since_the_reactants": "Ru112–H130 formed"}, {"state": "the path's end", "is": "no minimum, but the point to which the atoms were dragged", "energy_eV": 3.25, "lengths_Å": {"H130–C117": 1.1, "Ru112–H129": 1.56, "H129–H130": 5.01, "Ru112–C113": 4.33, "Ru112–C114": 4.88, "Ru112–C117": 4.92, "Ru112–C118": 4.35, "Ru112–C119": 3.98}}, {"state": "the surface after the step", "is": "a minimum", "lengths_Å": {"Ru112–H129": 1.57}, "stiff_vibrations_per_cm": [2075], "bonded_neighbours_Å": {"Ru112": "H129 1.57, O98 1.97, O104 2.17", "H129": "Ru112 1.57"}, "bader_charges_e": {"Ru112": 0.78, "H129": -0.19}, "moments_muB": {"cell": 2.0, "Ru112": 1.82}, "gap_eV": {"r²SCAN+rVV10": 1.35, "HSE06-D3(BJ)": 2.88}, "band_edges_from_the_vacuum_eV": {"r²SCAN+rVV10": {"highest_filled": -4.7, "lowest_empty": -3.35}, "HSE06-D3(BJ)": {"highest_filled": -5.62, "lowest_empty": -2.74}}, "dipole_e_Å": -0.1}, {"state": "the leaving gas", "is": "a molecule of C₇H₁₀", "lengths_Å": {"H130–C117": 1.1}, "bonded_neighbours_Å": {"C113": "H120 1.08, C114 1.35, C119 1.46", "C114": "C113 1.35, C115 1.49, C117 1.50", "C117": "H126 1.10, H130 1.10, C118 1.50, C114 1.50", "C118": "H127 1.08, C119 1.35, C117 1.50", "C119": "H128 1.08, C118 1.35, C113 1.46", "H130": "C117 1.10"}, "bader_charges_e": {"C113": -0.05, "C114": -0.04, "C117": 0.01, "C118": -0.05, "C119": -0.04, "H130": 0.02}, "homo_lumo_gap_eV": {"r²SCAN+rVV10": 3.97, "HSE06-D3(BJ)": 4.78}}]}, "structures": {"about": "Positions in Å of the reacting groups and the atoms that hold them, with the vacuum along +z. The slab is periodic in its plane, so two bonded atoms may be printed a cell apart. The minima and saddles are r²SCAN+rVV10's.", "the path's start": "O98 1.57 11.61 13.65; O104 4.59 11.63 14.17; Ru112 2.67 10.82 15.19; C113 1.40 9.36 15.95; C114 1.37 10.52 16.80; C115 0.20 11.40 17.12; C116 -0.89 11.39 16.05; C117 2.73 10.71 17.29; C118 3.56 9.68 16.77; C119 2.75 8.86 15.91; H120 0.56 8.96 15.40; H121 -0.22 11.07 18.08; H122 0.57 12.41 17.28; H123 -1.33 10.40 15.93; H124 -0.47 11.69 15.08; H125 -1.69 12.09 16.31; H126 3.04 11.52 17.93; H127 4.62 9.55 16.96; H128 3.10 8.03 15.32; H129 3.09 14.06 15.79; H130 3.21 13.35 16.01", "the saddle": "O98 1.49 11.64 13.69; O104 4.56 11.42 14.06; Ru112 2.64 11.28 15.40; C113 1.03 10.49 16.51; C114 2.12 10.82 17.38; C115 2.09 11.77 18.54; C116 1.13 12.94 18.38; C117 3.22 9.96 17.01; C118 2.76 9.05 16.00; C119 1.44 9.38 15.69; H120 0.05 10.94 16.52; H121 1.82 11.19 19.43; H122 3.11 12.14 18.71; H123 0.10 12.59 18.28; H124 1.38 13.53 17.49; H125 1.18 13.59 19.25; H126 4.19 9.94 17.49; H127 3.36 8.31 15.50; H128 0.85 8.92 14.90; H129 2.63 12.89 15.50; H130 3.57 12.29 16.18", "the surface after the step": "O98 1.02 11.23 13.89; O104 4.97 11.55 14.22; Ru112 2.84 11.44 14.59; H129 2.82 12.90 15.19"}, "notes_on_the_results": {"doubts": ["The path's start lies 0.41 eV above the adsorbed complex. No path up to it was converged, so a higher saddle may lie there. Or a much easier way may start from that complex.", "Another proposed path, which might be lower, came to nothing in DFT. The path has a hump, at which no saddle was found.", "The total spin changes between the path's end and the products apart. The crossing between the spin states wasn't calculated, and may lie higher or slow the step.", "The single point of the path's end, whose energy is the one used, lies 0.23 eV below the run that made its structure, so the two are probably in different electronic states."]}, "run_times": ["search for the lowest product with the learned potential PET-MAD and D3(BJ), 2 runs (130 to 147 atoms): 402 to 934 s each on 16 vCPUs (AMD EPYC).", "first guesses at the step's saddles with the learned potential PET-MAD and D3(BJ), 3 runs (130 to 147 atoms): 364 to 597 s each on 16 vCPUs (AMD EPYC, Intel Xeon).", "relaxations with a learned potential, and not DFT, 3 runs (113 to 130 atoms): 24 to 44 s each on one shared H100.", "checks of the proposed structures with the learned potential PET-MAD and D3(BJ), 3 runs (130 to 147 atoms): 101 to 143 s each on 8 vCPUs (AMD EPYC, Intel Xeon).", "r²SCAN+rVV10 relaxation in our DFT code, with the learned potential PET-MAD choosing the steps, 27 runs (112 to 130 atoms): 32 to 2,632 s each on 16 vCPUs (AMD EPYC, Intel Xeon).", "r²SCAN+rVV10 single point in our DFT code, with a search for lower electronic states, 29 runs (112 to 130 atoms): 43 to 718 s each on 16 vCPUs (AMD EPYC, Intel Xeon).", "r²SCAN+rVV10 relaxation of a molecule in our DFT code, with the learned potential PET-MAD choosing the steps (35 atoms): 99 s on 16 vCPUs (Intel Xeon).", "r²SCAN+rVV10 single point of a molecule in our DFT code, with a search for lower electronic states (35 atoms): 72 s on 16 vCPUs (AMD EPYC).", "search for the step's paths with the learned potential PET-MAD and D3(BJ) (130 atoms): 5,565 s on 16 vCPUs (AMD EPYC).", "searches for saddles and their ends with a learned potential, and not DFT, 2 runs (130 atoms): 43 to 284 s each on one shared H100.", "r²SCAN+rVV10 relaxation of a molecule in our DFT code, with the learned potential PET-MAD choosing the steps, 3 runs (2 to 17 atoms): 12 to 38 s each on 8 vCPUs (AMD EPYC).", "r²SCAN+rVV10 single point of a molecule in our DFT code, with a search for lower electronic states, 3 runs (2 to 17 atoms): 14 to 70 s each on 8 vCPUs (AMD EPYC).", "r²SCAN+rVV10 search for saddles and their ends in our DFT code, with the learned potential PET-MAD choosing the steps (130 atoms): 6,328 s on 16 vCPUs (AMD EPYC).", "rev-vdW-DF2 single point in our DFT code, with a search for lower electronic states, 2 runs (113 to 128 atoms): 86 to 194 s each on 16 vCPUs (AMD EPYC, Intel Xeon).", "RPBE single point in our DFT code, with a search for lower electronic states, 2 runs (113 to 128 atoms): 41 to 235 s each on 16 vCPUs (AMD EPYC, Intel Xeon).", "HSE06-D3(BJ) single point in our DFT code, with a search for lower electronic states (113 atoms): 574 s on 16 vCPUs (Intel Xeon).", "ωB97M-V single point in our DFT code, with a search for lower electronic states (113 atoms): 65 s on one H100.", "rev-vdW-DF2 single point of a molecule in our DFT code, with a search for lower electronic states, 2 runs (2 to 17 atoms): 13 to 40 s each on 8 vCPUs (AMD EPYC).", "RPBE single point of a molecule in our DFT code, with a search for lower electronic states, 2 runs (2 to 17 atoms): 9 to 24 s each on 8 vCPUs (AMD EPYC).", "HSE06-D3(BJ) single point of a molecule in our DFT code, with a search for lower electronic states, 2 runs (2 to 17 atoms): 14 to 54 s each on 8 vCPUs (AMD EPYC).", "ωB97M-V single point of a molecule in our DFT code, with a search for lower electronic states, 2 runs (2 to 17 atoms): 34 to 150 s each on 8 vCPUs (AMD EPYC).", "HSE06-D3(BJ) single point in our DFT code, with a search for lower electronic states (128 atoms): 17 s on one H200.", "ωB97M-V single point in our DFT code, with a search for lower electronic states (128 atoms): 51 s on one H200.", "rev-vdW-DF2 single points on 3 structures in our DFT code, with a search for lower electronic states (130 atoms): 194 s on 16 vCPUs (AMD EPYC).", "RPBE single points on 3 structures in our DFT code, with a search for lower electronic states (130 atoms): 110 s on 16 vCPUs (AMD EPYC).", "HSE06-D3(BJ) single points on 3 structures in our DFT code, with a search for lower electronic states (130 atoms): 2,203 s on 16 vCPUs (Intel Xeon).", "a run of our DFT code that needed more memory (130 atoms): 3,557 s on 16 vCPUs (Intel Xeon).", "ωB97M-V single points on 3 structures in our DFT code, with a search for lower electronic states (130 atoms): 3,034 s on 32 vCPUs (Intel Xeon).", "r²SCAN+rVV10 force constants by finite differences in our DFT code, 4 runs (113 to 130 atoms): 333 to 1,461 s each on 16 vCPUs (AMD EPYC).", "r²SCAN+rVV10 force constants by finite differences in our DFT code, 2 runs (2 to 17 atoms): 28 to 648 s each on 8 vCPUs (AMD EPYC)."]}